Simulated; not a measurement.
{"formula": "Rb2TlAlO4", "space_group": "I-4", "property": "effective masses", "method": {"name": "r²SCAN without spin–orbit coupling or phonons, as the bare bands' conductivity masses, averaged over each edge's carriers at 300 K", "program": "The DFT code and BoltzTraP2 26.3.1", "known_error": "We have no test on bands as narrow as its holes', whose masses depend strongly on the functional, and whose real carriers often hop as small polarons, while in our tests the electrons' masses of 12 semiconductors were 8% off HSE06's."}, "notes": ["A carrier's mass is the harmonic mean over directions.", "The distance to the next band is the least at one k-point, among the states within 0.1 eV of the edge.", "Values are capped at 50 mₑ. A heavier mass is only rough, and the interpolation's noise can make it far too light.", "Coordinates of k are in the reciprocal axes of the conventional cell.", "The remaining notes are on the crystal's structure and ground state.", "The gap in r²SCAN is typically 20 to 30% too narrow, by our tests."], "structure": {"cell": {"a": 6.015, "c": 7.835}, "sites": [["Rb", "2a", 0, 0, 0], ["Rb", "2c", 0, 0.5, 0.25], ["Tl", "2b", 0, 0, 0.5], ["Al", "2d", 0, 0.5, 0.75], ["O", "8g", 0.1299, 0.2833, 0.633]], "relaxed_in": "r²SCAN", "starting_structure": "a calculated one from the Alexandria database"}, "values": {"electron_mass_mₑ": 0.53, "electron_masses_by_direction_mₑ": {"in the ab plane": 0.53, "along c": 0.52}, "electron_density_of_states_mass_mₑ": 0.51, "effective_density_of_conduction_states_at_300_K_per_cm3": 9.2e+18, "conduction_bottom_at": "Γ", "distance_to_the_next_conduction_band_eV": 3.94, "hole_mass_mₑ": 10, "hole_masses_by_direction_mₑ": {"in the ab plane": 7.3, "along c": "over 50"}, "hole_density_of_states_mass_mₑ": 20, "effective_density_of_valence_states_at_300_K_per_cm3": 2.3e+21, "valence_top_at": "near k = (0.32, 0.64, 0)", "distance_to_the_next_valence_band_eV": 0.05}, "ground_state": {"method": "r²SCAN", "program": "dft", "energy_above_hull_meV_per_atom": 60, "magnetic_order": "none"}, "notes_on_the_results": {"notes": ["Holes, whose edge lies at a point near k = (0.32, 0.64, 0): 7.28 mₑ in the ab plane and 67 along c, with a harmonic mean of 10.4. Their density-of-states mass, with all bands and valleys, is 20.3 mₑ. At the edge's own wavevector, the next band lies 0.26 eV lower. Among the states within 0.1 eV of the edge, that vertical distance falls to about 0.05 eV."]}, "run_times": {"this_property": ["r²SCAN single point with band energies, 4 runs (8 atoms, 4×4×4 k-mesh): from 4 s (bands at 1 k-point) to 11 s (bands at 149 k-points) on 4 vCPUs (Intel Xeon), summing to 28 s.", "r²SCAN single point with band energies, 3 runs (8 atoms, 4×4×4 k-mesh): from 5 s to 12 s (both of those: bands at 320 k-points) on 16 vCPUs (Intel Xeon), summing to 26 s.", "BoltzTraP2, band interpolation and Boltzmann transport (8 atoms, 4 bands, 447 irreducible k-points): 20 s on 4 vCPUs (AMD EPYC).", "Together these used 10 vCPU-minutes."]}}